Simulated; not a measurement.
{"formula": "GaAl7O12", "space_group": "R-3", "property": "phonon spectrum", "method": {"name": "harmonic phonons by finite displacements in r²SCAN", "program": "The DFT code for the forces and phonopy 4.13 for the interpolation, with our own scripts for the force constants and sums", "known_error": "In our tests of r²SCAN on insulators without moments, the highest optical frequency at Γ, without any longitudinal shift, was typically 1.3% from the measured one (91 crystals) and the entropy at 298 K 1.2% (62), with nine in ten within about 6 and 4%, but one soft polar mode was 30% too low."}, "notes": ["The force constants are from frozen waves at 4 distinct wavevectors, on a superlattice that is at least 14 Å across.", "The LO–TO splitting is from Born charges and ε∞ found by perturbation theory with r²SCAN.", "The optical frequencies at Γ are without the shift of the longitudinal modes.", "The sums over the modes are given whether or not the crystal survives to each temperature, and leave out anharmonicity and thermal expansion.", "An instability between the calculated wavevectors could be missed, as could a weak one to a uniform strain.", "The Debye temperature is that of a Debye spectrum with the same mean frequency, and can lie far from the usual one, which rests on the sound waves.", "The dispersion's lines are in the reciprocal axes of the conventional cell, and run from Γ up to the wave that doubles the primitive cell. A point with * is interpolated, which is least sure for the lowest branches, and can make a real mode imaginary. At ζ = 0 the longitudinal modes have their shift for that direction. Only the lowest and the highest modes are listed, and … stands for the rest.", "Wavevectors q are in the reciprocal axes of the conventional cell.", "The remaining notes are on the crystal's structure and ground state.", "The gap in r²SCAN is typically 20 to 30% too narrow, by our tests."], "values": {"has_imaginary_modes": false, "highest_frequency_cm-1": 883, "optical_frequencies_at_gamma_cm-1": [177, 188, 188, 221, 232, 232, 241, 241, 247, 258, 269, 269, 291, 312, 315, 315, 329, 329, 329, 331, 340, 340, 346, 346, 358, 358, 359, 360, 370, 370, 371, 371, 376, 376, 378, 383, 383, 385, 386, 400, 409, 409, 416, 420, 420, 426, 434, 434, 434, 434, 439, 439, 440, 440, 444, 465, 465, 465, 474, 476, 476, 486, 486, 495, 513, 527, 527, 529, 537, 545, 545, 552, 552, 554, 554, 559, 559, 561, 572, 582, 592, 592, 604, 605, 615, 615, 620, 620, 626, 626, 628, 635, 653, 653, 653, 653, 653, 656, 686, 696, 696, 704, 741, 741, 746, 746, 746, 746, 746, 747, 752, 758, 764, 764, 801, 801, 802], "highest_longitudinal_frequency_at_gamma_cm-1": 883, "frequencies_at_zone_boundary_cm-1": {"q = (1/2, 0, 1/2)": [139, 139, 141, 147, 190, 197, 206, 218, 226, 227, 235, 250, 256, 262, 274, 279, 285, 287, 291, 303, 306, 309, 322, 333, 337, 337, 346, 350, 366, 369, 369, 372, 374, 378, 379, 382, 387, 390, 397, 399, 401, 404, 406, 407, 414, 414, 415, 420, 424, 434, 440, 448, 451, 451, 456, 463, 469, 473, 480, 484, 486, 487, 493, 493, 498, 499, 505, 510, 513, 516, 518, 520, 532, 536, 537, 541, 545, 551, 556, 557, 574, 578, 580, 588, 589, 593, 598, 602, 604, 605, 625, 629, 635, 636, 636, 636, 665, 669, 670, 673, 675, 678, 679, 682, 729, 729, 743, 743, 745, 747, 748, 750, 758, 759, 790, 791, 791, 795, 841, 858], "q = (0, 1/2, 1)": [153, 160, 161, 174, 176, 179, 204, 208, 213, 233, 238, 248, 250, 260, 277, 281, 285, 292, 295, 297, 304, 306, 320, 326, 336, 338, 344, 346, 357, 368, 371, 373, 376, 380, 380, 389, 391, 395, 397, 399, 403, 404, 408, 414, 417, 422, 427, 434, 435, 440, 442, 445, 454, 456, 462, 473, 477, 478, 481, 484, 488, 494, 499, 500, 505, 508, 510, 513, 516, 519, 522, 524, 528, 531, 532, 536, 536, 543, 549, 552, 558, 559, 563, 570, 584, 587, 595, 596, 602, 608, 617, 618, 637, 642, 644, 649, 658, 659, 661, 664, 667, 669, 673, 675, 727, 728, 730, 739, 740, 744, 751, 753, 777, 778, 785, 790, 824, 826, 829, 849], "q = (0, 0, 3/2)": [179, 181, 184, 184, 186, 186, 217, 217, 225, 225, 230, 230, 240, 240, 240, 243, 279, 279, 280, 287, 295, 295, 316, 321, 347, 359, 359, 361, 362, 362, 378, 381, 381, 383, 393, 393, 396, 404, 406, 406, 415, 415, 423, 430, 432, 432, 434, 434, 441, 446, 447, 447, 453, 453, 468, 468, 482, 482, 490, 491, 495, 495, 500, 504, 504, 504, 515, 515, 515, 515, 522, 522, 526, 527, 527, 533, 533, 534, 534, 536, 536, 538, 569, 573, 573, 574, 574, 575, 615, 615, 615, 619, 619, 631, 646, 646, 654, 654, 656, 656, 662, 664, 685, 685, 693, 693, 747, 747, 748, 748, 753, 755, 804, 804, 811, 815, 815, 817, 823, 830]}, "dispersion_cm-1": {"(ζ, 0, 0)": {"ζ = 0": [0, 0, 0, 177, 188, 188, 221, 232, 232, 241, 243, 247, 258, 269, 269, 291, 312, 315, 316, 329, 329, "…", 764, 764, 800, 801, 802, 883], "ζ = 3/4*": [149, 154, 157, 173, 186, 192, 207, 214, 220, 236, 242, 250, 253, 257, 263, "…", 802, 807, 808, 836, 849], "ζ = 3/2": [153, 160, 161, 174, 176, 179, 204, 208, 213, 233, 238, 248, 250, 260, 277, "…", 790, 824, 826, 829, 849]}, "(ζ, ζ, 0)": {"ζ = 0": [0, 0, 0, 177, 188, 188, 221, 232, 232, 241, 243, 247, 258, 269, 269, 291, 312, 315, 316, 329, 329, "…", 764, 764, 800, 801, 802, 883], "ζ = 1/3*": [119, 138, 167, 173, 181, 192, 205, 213, 223, 228, 241, 247, 254, 261, 271, "…", 792, 806, 821, 824, 864], "ζ = 1/2": [153, 160, 161, 174, 176, 179, 204, 208, 213, 233, 238, 248, 250, 260, 277, "…", 790, 824, 826, 829, 849]}, "(0, 0, ζ)": {"ζ = 0": [0, 0, 0, 177, 188, 188, 226, 232, 232, 241, 241, 247, 258, 269, 269, 291, 312, 315, 315, 329, 329, 329, 331, "…", 758, 764, 764, 800, 801, 801, 856], "ζ = 3/4*": [106, 106, 178, 184, 193, 193, 221, 221, 224, 233, 233, 246, 251, 262, 262, 269, 269, 280, 306, 307, 307, 316, 316, "…", 783, 785, 785, 814, 814, 825, 847], "ζ = 3/2": [179, 181, 184, 184, 186, 186, 217, 217, 225, 225, 230, 230, 240, 240, 241, 243, 279, 279, 280, 287, 295, 295, 315, "…", 811, 815, 815, 817, 823, 830]}}, "density_of_states": {"bin_width_cm-1": 50, "percent_of_modes": [0, 0, 1, 4, 5, 6, 7, 11, 11, 10, 11, 8, 7, 7, 6, 4, 3, 1]}, "mean_frequency_cm-1": 486, "mean_frequency_by_element_cm-1": {"Ga": 254, "Al": 432, "O": 537}, "debye_temperature_of_the_mean_frequency_K": 932, "widest_gap_cm-1": 0, "zero_point_energy_meV_per_atom": 90.4, "vibrational_free_energy_meV_per_atom": {"50 K": 90, "100 K": 90, "200 K": 87, "298 K": 78, "600 K": 22, "1000 K": -106}, "vibrational_entropy_J_per_K_mol_atoms": {"50 K": 0.1, "100 K": 1.1, "200 K": 5.6, "298 K": 10.9, "600 K": 24.6, "1000 K": 36.4}, "isochoric_heat_capacity_J_per_K_mol_atoms": {"50 K": 0.4, "100 K": 3.0, "200 K": 10.7, "298 K": 16.0, "600 K": 22.1, "1000 K": 23.8}, "isochoric_specific_heat_at_298_K_J_per_g_K": 0.712, "mean_on_site_force_constant_N_per_m": {"Ga": 335, "Al": 337, "O": 296}, "rms_displacement_along_one_axis_at_298_K_Å": {"Ga": 0.053, "Al": 0.054, "O": 0.058}, "rms_displacement_along_one_axis_at_0_K_Å": {"Ga": 0.034, "Al": 0.041, "O": 0.047}, "rms_displacement_by_axis_at_298_K_Å": {"Ga": {"c": 0.055, "perpendicular to c": 0.052}, "Al": {"c": 0.055, "perpendicular to c": 0.054}, "O": {"c": 0.06, "perpendicular to c": 0.057}}}, "structure": {"cell": {"a": 9.575, "c": 13.056}, "sites": [["Ga", "6c", 0, 0, 0.1435], ["Al", "6c", 0, 0, 0.3511], ["Al", "18f", 0.0017, 0.5011, 0.1475], ["Al", "18f", 0.0024, 0.5004, 0.3514], ["O", "18f", 0.0005, 0.347, 0.7513], ["O", "18f", 0.0025, 0.1565, 0.2523], ["O", "18f", 0.0138, 0.179, 0.5833], ["O", "18f", 0.0139, 0.8276, 0.0815]], "relaxed_in": "r²SCAN", "starting_structure": "an ordered model of a disordered alloy, made by putting other elements into a structure from the Materials Project or the Crystallography Open Database and relaxing it with the learned potential PET-OMat"}, "ground_state": {"method": "r²SCAN", "program": "dft", "energy_above_hull_meV_per_atom": 8, "magnetic_order": "none"}, "notes_on_the_results": {"notes": ["The zone's boundary is listed only where a wave doubles the cell. The softest mode there has 37% of its kinetic energy on Ga, 33% on Al and 31% on O. Ga moves furthest.", "The spectrum has no gap wider than 6 cm⁻¹."]}, "run_times": {"this_property": ["r²SCAN single point (40 atoms, 32 k-points): 15 s on 4 vCPUs (AMD EPYC).", "r²SCAN single point, 180 runs: from 10 s (40 atoms, 32 k-points) to 55 s (80 atoms, 16 k-points) on 16 vCPUs, summing to 74 min.", "r²SCAN DFPT permittivity and Born charges with their ground state (40 atoms, 32 k-points, further k-points of its own for the field's response): 16 s on 16 vCPUs (AMD EPYC).", "phonopy, phonon spectrum and thermal properties from given force constants (40 atoms): 10 s on 4 vCPUs (AMD EPYC).", "phonopy, phonon density of states from given force constants (40 atoms): 4 s on 4 vCPUs (Intel Xeon).", "phonopy, phonon dispersion from given force constants (40 atoms): 3 s on 4 vCPUs (Intel Xeon).", "Together these used 20 vCPU-hours."]}}